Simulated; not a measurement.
{"formula": "Ba8In8O19", "space_group": "Cm", "property": "spin–orbit splittings at the band edges", "method": {"name": "r²SCAN with spin–orbit coupling", "program": "dft", "known_error": "In our tests on 11 semiconductors with no atom heavier than tellurium, r²SCAN's split-off energies were typically 5% under the measured ones (in Carrier and Wei, arXiv:cond-mat/0403409), while its gaps are usually too narrow, and its spin splittings have had only one test against measurement (Sakano et al., arXiv:1205.3005)."}, "notes": ["The bands, and so the gap, were made self-consistent with spin–orbit coupling, with no atom moved.", "Coordinates of k are in the reciprocal axes of the conventional cell.", "The remaining notes are on the crystal's structure and ground state.", "The gap of an oxide of Zn, Cd, In or tetravalent Sn in r²SCAN is often half the real one."], "values": {"r²SCAN_gap_without_the_coupling_eV": 1.86, "r²SCAN_gap_with_the_coupling_eV": 1.86, "valence_top_at": "near k = (0.07, 0.99, 0.04)", "conduction_bottom_at": "Γ", "valence_spin_splitting_meV": 2, "valence_spin_splitting_coefficient_α_eV_Å": "under 0.05", "conduction_spin_splitting_meV": 0, "conduction_spin_splitting_coefficient_α_eV_Å": "under 0.05"}, "structure": {"cell": {"a": 8.632, "b": 16.593, "c": 8.498, "beta": 91.66}, "sites": [["Ba", "4b", 0, 0.1372, 0], ["Ba", "4b", -0.0008, 0.36, 0.5024], ["Ba", "4b", 0.0183, 0.3614, 0.9884], ["Ba", "4b", 0.0235, 0.1454, 0.4871], ["In", "2a", 0.2398, 0, 0.7801], ["In", "2a", 0.3007, 0, 0.2261], ["In", "2a", 0.7503, 0, 0.3308], ["In", "2a", 0.8013, 0, 0.6852], ["In", "4b", 0.2585, 0.2526, 0.2419], ["In", "4b", 0.2576, 0.2527, 0.7441], ["O", "2a", 0.0053, 0, 0.8278], ["O", "2a", 0.365, 0, 0.9926], ["O", "2a", 0.5077, 0, 0.3554], ["O", "4b", 0.0074, 0.2412, 0.7469], ["O", "4b", 0.008, 0.2595, 0.2471], ["O", "4b", 0.2162, 0.1133, 0.2605], ["O", "4b", 0.2198, 0.3883, 0.7602], ["O", "4b", 0.2604, 0.2583, 0.4926], ["O", "4b", 0.2619, 0.243, 0.9933], ["O", "4b", 0.275, 0.1144, 0.702], ["O", "4b", 0.2832, 0.39, 0.2181]], "relaxed_in": "r²SCAN", "starting_structure": "a calculated one from the Materials Project"}, "ground_state": {"method": "r²SCAN", "program": "dft", "energy_above_hull_meV_per_atom": 15, "magnetic_order": "none"}, "notes_on_the_results": {"notes": ["Without the coupling, neither edge is a threefold level that lies clear of the other bands, so no split-off energy is given.", "Spins at the valence edge: the band's two branches lie 1.6 meV apart. The edge lies 0.060 Å⁻¹ from the zone-boundary point k = (0, 1, 0), where time reversal makes them meet, and under 1 meV higher than the band there. Near that point they have no splitting that is linear in k, or one with a coefficient under 0.05 eV Å. The fit gives about 0.023, which is too small to be resolved here.", "Spins at the conduction edge: the band's two branches lie within 1 meV of each other. Near Γ they have no splitting that is linear in k, or one with a coefficient under 0.05 eV Å. The fit gives about 0.021, which is too small to be resolved here."]}, "run_times": {"this_property": ["r²SCAN+SOC single point with band energies (35 atoms, 16 k-points, with a search for the band edges over many further k-points): 3.9 min on 16 vCPUs (AMD EPYC)."]}}